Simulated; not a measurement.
{"formula": "V2PTe2", "space_group": "R-3m", "property": "relaxed structure and formation energy", "method": {"name": "r²SCAN+rVV10", "program": "dft", "known_error": "On layered crystals in our tests, it missed measured formation enthalpies by 0.08 eV per atom and volumes by 1.9% on average. Its competing phases and elements may have used any of our builds. Put on one zero, their energies agreed within 0.13 meV per atom in nine of ten, but about one magnetic run in fifty ended in another state."}, "notes": ["A learned potential took the relaxation's first steps, and DFT finished it. No distortion of lower symmetry was looked for, except any that an order of spins or orbitals brings, so the crystal may be unstable against one.", "The values with spin–orbit coupling rest on a further run, with no atom moved and the spins started along c. All the others leave it out.", "The hull is built from a list of measured and predicted phases of these elements, in the same method. Most of those were relaxed by a learned potential and then loosely by DFT, which in a few left the potential's cell as it was.", "In our tests the cohesive energies of 22 transition metals missed by 0.4 eV per atom on average, and a compound carries its elements' errors in proportion.", "The states at the Fermi level are averaged over about 0.1 eV.", "The formation energy is relative to bcc V, black P (measured enthalpies usually start from red P or else from white P, which lies higher) and trigonal Te.", "Our list of phases has no other structure of this formula, so none was compared.", "r²SCAN+rVV10 can give a metal moments that are too large, or that the real one lacks, and can choose the wrong order."], "caution": "Some of these results are doubtful; see the notes after them.", "structure": {"cell": {"a": 3.598, "c": 28.517}, "sites": [["V", "6c", 0, 0, 0.3753], ["P", "3a", 0, 0, 0], ["Te", "6c", 0, 0, 0.2286]], "relaxed_in": "r²SCAN+rVV10", "before_relaxation": {"source": "a calculated one from the Alexandria database", "space_group": "R-3m", "cell": {"a": 3.535, "c": 30.54}, "sites": [["V", "6c", 0, 0, 0.3714], ["P", "3a", 0, 0, 0], ["Te", "6c", 0, 0, 0.2345]]}}, "values": {"formation_energy_eV_per_atom": -0.599, "energy_above_hull_meV_per_atom": 102, "cohesive_energy_eV_per_atom": 4.28, "band_gap_eV": 0.0, "states_at_fermi_level_per_eV_per_atom": 0.4, "unenhanced_sommerfeld_coefficient_mJ_per_K2_per_mol_of_atoms": 0.94, "density_g_per_cm3": 6.05, "volume_Å3_per_atom": 21.31, "magnetic_order": "antiferromagnetic", "kind_of_order_is_decided_in_this_method": false, "net_moment_μB_per_formula_unit": 0.0, "formation_energy_with_spin_orbit_eV_per_atom": -0.597, "band_gap_with_spin_orbit_eV": 0.0, "states_at_fermi_level_with_spin_orbit_per_eV_per_atom": 0.39, "dimensions_of_bonding": 2, "is_polar": false, "nearest_neighbours_Å": {"V–P": 2.4, "V–Te": 2.74}, "neighbours": {"V": "3 P at 2.40 Å, 3 Te at 2.74 Å and 3 V at 3.17 Å [VP₃Te₃ octahedron, angles 82 to 97°]", "P": "6 V at 2.40 Å", "Te": "3 V at 2.74 Å"}, "lowest_mixture_of_other_formulas": [{"formula": "VTe2", "space_group": "Pa-3", "share_of_atoms": 0.6, "formation_energy_eV_per_atom": -0.547, "structure_is_by_analogy": true}, {"formula": "VP", "space_group": "P6_3/mmc", "share_of_atoms": 0.4, "formation_energy_eV_per_atom": -0.932, "structure_is_from": "the Materials Project"}], "energy_above_that_mixture_meV_per_atom": 102}, "notes_on_the_results": {"notes": ["Through its 3 P and 3 Te, V shares edges with 9 V, and corners with 3 V (V–P–V 180°).", "The strongest bonds, judged by their lengths, form layers, and the shortest contact between those is Te–Te at 4.10 Å.", "The magnetic order is undecided, since the states that were compared may fill their orbitals differently.", "In its magnetic order, a distortion strains the crystal by up to 2.8%, which is averaged out in the structure that is given."]}, "run_times": {"relaxation_and_ground_state": ["The learned potential PET-OMat, first guess at the structure, which DFT may not use (5 atoms): 11 s on 4 vCPUs (Intel Xeon).", "r²SCAN+rVV10 single point, 7 runs (5 atoms): from 5 s (578 k-points, light settings) to 11 s (512 k-points, spin-polarised, light settings) on 4 vCPUs (AMD EPYC), summing to 61 s.", "r²SCAN+rVV10 single point, 14 runs (spin-polarised, light settings): from 7 s (10 atoms, 289 k-points) to 31 s (20 atoms, 200 k-points) on 16 vCPUs (AMD EPYC), summing to 3.6 min.", "r²SCAN+rVV10 relaxation, 9 runs (spin-polarised): from 12 s (5 atoms, 432 k-points, 8 steps) to 25 s (10 atoms, 512 k-points, 3 steps) on 16 vCPUs (AMD EPYC), summing to 2.7 min.", "r²SCAN+rVV10 single point, 2 runs (5 atoms, spin-polarised, light settings): 29 s (578 k-points) and 44 s (512 k-points) on 4 vCPUs (AMD EPYC).", "r²SCAN+rVV10 single point, 2 runs (10 atoms, spin-polarised, light settings): 16 s (256 k-points) and 22 s (289 k-points) on 16 vCPUs (AMD EPYC).", "r²SCAN+rVV10 single point with band energies (10 atoms, 512 k-points, bands at 306 k-points, spin-polarised): 34 s on 16 vCPUs (AMD EPYC).", "r²SCAN+rVV10 single point with density of states (10 atoms, 80 k-points, 640-point k-mesh for the density of states, spin-polarised): 13 s on 16 vCPUs (AMD EPYC).", "r²SCAN+rVV10+SOC single point with density of states (10 atoms, 80 k-points, 640-point k-mesh for the density of states): 49 s on 16 vCPUs (AMD EPYC).", "Together these used 2.4 vCPU-hours."]}}